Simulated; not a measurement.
{"formula": "YSb", "space_group": "Fm-3m", "property": "relaxed structure and ground state", "method": {"name": "PBE", "program": "dft", "in_general": "The crystal is relaxed with density functional theory in a plane-wave PAW code, using PBE, a GGA functional, with spin. DFT starts from a learned potential's guess (PET-MAD or PET-OMat) where that lies near the starting structure, and from the starting structure too where the guess goes far. A few collinear magnetic orders are tried wherever a moment survives, and the relaxation keeps the starting symmetry unless such an order lowers it. All this is at 0 K, for perfectly ordered crystals, without zero-point energy, spin–orbit coupling, a Hubbard U or long-range dispersion forces."}, "structure": {"cell": {"a": 6.205}, "sites": [["Y", "4a", 0, 0, 0], ["Sb", "4b", 0.5, 0.5, 0.5]], "relaxed_in": "PBE", "starting_structure": "a measured one from the Crystallography Open Database", "before_relaxation": {"space_group": "Fm-3m", "cell": {"a": 6.164}, "sites": [["Y", "4a", 0, 0, 0], ["Sb", "4b", 0.5, 0.5, 0.5]]}}, "values": {"volume_Å3_per_atom": 29.86, "density_g_per_cm3": 5.86, "formation_energy_eV_per_atom": -1.18, "band_gap_eV": 0.0, "magnetic_order": "none"}, "measured": ["Measured at an unlisted temperature: a = 6.164 Å (Schmidt and McMasters, Journal of the Less-Common Metals 21, 415, 1970; COD 1539216). The relaxed volume is 2.0% larger."], "notes_on_the_results": {"notes": ["Relaxed YSb: space group Fm-3m, 2 atoms in the primitive cell, 29.86 Å³ per atom, 5.86 g/cm³", "Neighbours: Y has 6 Sb at 3.10 Å [octahedron]. Sb has 6 Y at 3.10 Å [octahedron].", "Formation energy: −1.180 eV per atom, from hcp Y (space group P6_3/mmc) and rhombohedral Sb (space group R-3m).", "Magnetism: no moments. No lower state came from starting with parallel spins.", "Band gap (PBE): none, so it is a metal. Its electrons could fill whole bands, but these overlap the next by at least 1.12 eV. The density of states at the Fermi level, averaged over about 0.1 eV, is 0.14 per eV per atom."]}, "run_times": {"this_calculation": ["PBE single point, 4 runs (2 atoms): from 1 s (6×6×6 k-mesh, spin-polarised) to 3 s (1,024 k-points, spin-polarised, light settings) on 4 vCPUs, summing to 6 s.", "PBE relaxation, 2 runs (2 atoms, 4 steps): 5 s (15×15×15 k-mesh) and 6 s (12×12×12 k-mesh) on 4 vCPUs.", "PBE single point with band energies (2 atoms, 9×9×9 k-mesh, bands at 132 k-points): 2 s on 4 vCPUs (AMD EPYC).", "Together these used 76 vCPU-seconds."]}}